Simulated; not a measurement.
{"formula": "HfSnO4", "space_group": "Cmmm", "property": "point defect", "of": {"defect": "interstitial Hf"}, "method": {"name": "HSE06 supercell at one k-point, with the atoms held where r²SCAN left them after a search in PBEsol, and corrected for its size", "program": "VASP 6.6.1, with our DFT code for the band gap and the permittivities, and pydefect 0.10.1 for the correction", "known_error": "This sort of defect wasn't checked systematically, but donors' levels deeper than 0.1 eV were 0.3 eV from measured ones on average, and anion vacancies' 0.5 eV."}, "notes": ["Charges from +4 to +2 were calculated, in a supercell of 72 atoms whose images lie 9.6 Å apart. There, at one mean-value k-point, away from Γ, VASP relaxed eight defect structures with PBEsol, and then, with r²SCAN, the best at each charge that the defect held. A relaxation stops, often at its first step in the second functional, once it is predicted to gain under 4 meV more in the first or 8 meV in the second, and that gain is counted. One that runs out of steps may have up to 50 meV left. The size correction (after Kumagai and Oba) uses a static permittivity of 14.2 to 17.7 by axis.", "Only its likeliest places were calculated, so a lower one may have been missed. Only the nearest neighbours are listed, so longer bonds may be left out.", "The remaining notes are on the crystal's structure and ground state.", "The gap in r²SCAN is typically 20 to 30% too narrow, by our tests."], "caution": "Some of these results are doubtful; see the notes after them.", "values": {"host_band_gap_eV": 4.12, "stable_charges": null, "transition_levels": [{"charges": "+4/+2", "above_valence_band_eV": 2.66, "below_conduction_band_eV": 1.46}, {"charges": "+2/+1", "above_valence_band_eV": null, "below_conduction_band_eV": null}, {"charges": "+1/0", "above_valence_band_eV": null, "below_conduction_band_eV": null}]}, "structure": {"cell": {"a": 6.779, "b": 6.831, "c": 3.201}, "sites": [["Hf", "2a", 0, 0, 0], ["Sn", "2c", 0.5, 0, 0.5], ["O", "4h", 0.1957, 0, 0.5], ["O", "4i", 0, 0.3062, 0]], "relaxed_in": "r²SCAN", "starting_structure": "a calculated one, made by putting other elements into a structure from the Materials Project or the Crystallography Open Database and relaxing it with the learned potential PET-OMat"}, "ground_state": {"method": "r²SCAN", "program": "our DFT code", "energy_above_hull_meV_per_atom": 26, "magnetic_order": "none"}, "notes_on_the_results": {"notes": ["VASP then ran HSE06 on three of the defect's structures and on the perfect cell, with the atoms held. Those are the states that were stable in r²SCAN or might become so, with any other spin that lay lowest in PBEsol but that neither of the two could hold, and the hybrid hasn't tested any other charge. The valence-band top is the perfect cell's highest level, moved by r²SCAN's step from its k-point to the true top, and the gap of 4.1 eV is HSE06's by our DFT code. These values leave out spin–orbit coupling, which hardly changes the ground state's gap.", "The study in r²SCAN has these doubts. No charge more negative than +2 was calculated. The defect may rearrange again to take more carriers, so which of those are stable isn't known. The hybrid ran only on its structures, so a level beside a charge of +1 and 0 isn't settled here either.", "As the Fermi level rises through the gap, the defect's charge seems to go from +4 to +2, then +1, then 0. (+4/+2) lies 2.66 eV above the valence-band top and 1.46 eV below the conduction-band bottom. It takes more than one electron at once (negative U), and there the charge +3 lies 0.15 eV higher. (+2/+1) is shallow: no supercell had that charge, and a hydrogen-like model with a calculated band mass of 0.37 free-electron masses binds it by roughly 0.075 eV. (+1/0) is shallow: no supercell had that charge, and a hydrogen-like model with a calculated band mass of 0.37 free-electron masses binds it by roughly 0.019 eV. No negative state was found to be stable in the gap.", "Counting from the valence-band top, the study from r²SCAN's energies, in the same gap, has (+4/+2) at 2.65 eV; (+2/+1) shallow, about 0.075 eV from the conduction-band bottom by a hydrogen-like model; (+1/0) shallow, about 0.019 eV from the conduction-band bottom by a hydrogen-like model. Not all of that study's levels are settled.", "At a charge of +4, it has 6 O at 1.99 to 2.09 Å. At a charge of +2, it has 6 O at 1.96 to 2.39 Å, and one Sn atom has moved 0.7 Å away from it.", "Where Hf has a partly filled d or f shell, its levels are less sure, since its structures and spins come from semilocal functionals, and a hybrid too can misplace such a shell. No run was made at a charge of +1 and 0, so a deeper state there isn't ruled out. No run was made at a negative charge, since the search stops where PBEsol shows no level of the defect's own for more electrons, so such a state isn't ruled out. No search was made for a distortion that traps its electron on the host's atoms, and one so light is taken to stay free.", "HSE06 often makes so wide a gap too narrow, by a few tenths of an eV or, in the widest, by over 2 eV, so levels may lie further from one edge or both than is given, and one just inside the true gap may be missed."]}, "run_times": {"this_property": ["Our DFT code, r²SCAN single point (6 atoms, 128 k-points): 15 s on 4 vCPUs (AMD EPYC 7R43).", "Our DFT code, HSE06 single point (6 atoms, 64 k-points): 5 s on 16 vCPUs (AMD EPYC).", "Our DFT code, r²SCAN single point with band energies (6 atoms, 250 k-points, bands at 4 k-points): 7 s on 4 vCPUs (Intel Xeon Platinum 8488C).", "Our DFT code, r²SCAN DFPT Γ-point phonons, permittivity and Born charges with their ground state (6 atoms, 128 k-points, further k-points of its own for the field's response): 26 s on 4 vCPUs (Intel Xeon 6975P-C).", "pydefect, finite-size charge corrections, 14 runs: 2 to 3 s each on 4 vCPUs, summing to 33 s.", "Its runs, timed or not, include those on the perfect crystal, and the semilocal search for the defect's structures."]}}